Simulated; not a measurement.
{"formula": "Cd2P3I", "space_group": "C2/c", "property": "spin–orbit splittings at the band edges", "method": {"name": "r²SCAN with spin–orbit coupling", "program": "dft", "known_error": "In our tests on 11 semiconductors with no atom heavier than tellurium, r²SCAN's split-off energies were typically 5% under the measured ones (in Carrier and Wei, arXiv:cond-mat/0403409), while its gaps are usually too narrow, and its spin splittings have had only one test against measurement (Sakano et al., arXiv:1205.3005)."}, "notes": ["The bands, and so the gap, were made self-consistent with spin–orbit coupling, with no atom moved.", "The crystal has an inversion, which with time reversal keeps every level twofold, so no band's spins are split.", "Coordinates of k are in the reciprocal axes of the conventional cell.", "The remaining notes are on the crystal's structure and ground state.", "A measured crystal that otherwise matches it is reported with a distortion to a lower symmetry, which the calculated one lacks.", "The gap in r²SCAN is typically 20 to 30% too narrow, by our tests."], "values": {"r²SCAN_gap_without_the_coupling_eV": 1.41, "r²SCAN_gap_with_the_coupling_eV": 1.41, "valence_top_at": "near k = (0.75, 0, −0.21)", "conduction_bottom_at": "near k = (0, 0.5, 0)", "valence_spin_splitting_meV": 0, "valence_spin_splitting_coefficient_α_eV_Å": 0, "conduction_spin_splitting_meV": 0, "conduction_spin_splitting_coefficient_α_eV_Å": 0}, "measured": ["Measured: band gap 1.74 eV (powder)."], "structure": {"cell": {"a": 8.32, "b": 9.355, "c": 7.581, "beta": 99.5}, "sites": [["Cd", "8f", 0.2485, 0.1422, 0.221], ["P", "4e", 0, 0.305, 0.25], ["P", "8f", 0.1105, 0.4545, 0.461], ["I", "4e", 0, 0.8788, 0.25]], "relaxed_in": "r²SCAN", "starting_structure": "a measured one from the Crystallography Open Database"}, "ground_state": {"method": "r²SCAN", "program": "dft", "energy_above_hull_meV_per_atom": 4, "magnetic_order": "none"}, "notes_on_the_results": {"notes": ["Without the coupling, neither edge is a threefold level that lies clear of the other bands, so no split-off energy is given.", "The remaining notes are on the crystal's structure and ground state.", "The crystal's relaxation began in space group Cc with 12 atoms in the primitive cell, and ended within 0.03 Å of the higher symmetry of space group C2/c."]}, "run_times": {"this_property": ["r²SCAN+SOC single point with band energies (12 atoms, 32 k-points, with a search for the band edges over many further k-points): 19 s on 16 vCPUs (AMD EPYC)."]}}